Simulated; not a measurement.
{"material": "amorphous SiO₂/largely crystalline HfO₂ with an oxide layer of 75% Po and 25% Ta", "family": "dipole layers between amorphous silica and largely crystalline hafnia", "design": {"dopant": "Po", "codopant": "Ta", "share": 25}, "added_cations_1e14_per_cm2": {"Po": 5.44, "Ta": 1.81}, "method": "Learned potentials made this structure. NEP89 quenched the two films, and PET-MAD relaxed them, and then, with every mass set to 25 u, melted the middle of the stack at 5000 K, held it at 3200 K for 4.5 ps, cooled it to 1400 K in 9 ps and then to 100 K, and relaxed it. r²SCAN at 500 eV (PAW, Γ point, dipole correction) then relaxed it for up to 12 steps, towards 0.12 eV/Å. Atoms tagged 0 stayed where the potentials put them, and those tagged 2 moved as one body. The undoped stacks' and crystalline oxides' values were calculated beforehand in the DFT code, with the same PAW files. A threshold shift is the vacuum step of a blank, which is the same stack with a layer of HfO₂, less this stack's.", "check_against_measurements": "This method missed its check: for six elements, differences between mean shifts were 0.32 V off, where 0.25 was allowed and predicting no change gives 0.44. That supports a large change's direction, and not its size. The other quantities are unchecked. No measured shift was compared for Po.", "limits": "There is no silicon channel, gate metal or fixed charge, and the layer was put at the interface by hand. The potentials have no explicit long-range electrostatics. PET-MAD's energies favour large dipoles more than r²SCAN's do, so it probably exaggerates differences between layers. The slab's free faces can set its gap. The melt's height is fixed by an assumed volume for each oxide, which the added thickness mostly repeats.", "note": "This is one small glass. Its step scatters from glass to glass by 0.6 to 1.2 V, depending on the layer, so only the mean of many is a prediction. A state's shares are as the DFT code divides it among the atoms, and another division would give other shares.", "zero_of_the_shifts": "The blank only adds HfO₂ to HfO₂, which should shift nothing, yet its vacuum step lies 0.26 ± 0.05 V from that of the stack with no layer, for an unknown cause. So the zero of these shifts is unsure by about that much, and those from the blank were mostly more negative than the measured ones.", "threshold_shift_of_all_cells_V": {"mean": -0.857, "standard_error": 0.063, "cells": 126, "mean_from_the_stack_with_no_layer": -0.587}, "r2SCAN": {"vacuum_step_hafnia_less_silica_eV": -0.388, "slab_gap_eV": 2.171, "highest_filled_state_shares": {"O": 0.95, "Si": 0.0, "Hf": 0.05, "Po": 0.0, "Ta": 0.0}, "lowest_empty_state_shares": {"O": 0.47, "Si": 0.0, "Hf": 0.03, "Po": 0.48, "Ta": 0.02}, "threshold_shift_V": -1.289, "largest_force_left_eV_per_angstrom": 0.277, "dopants": {"Po": {"effective_coordination_number": 3.67, "oxygen_bond_angstrom": 2.065, "share_of_its_oxygens_on_Si": 0.24, "share_of_its_oxygens_on_Hf": 0.43}, "Ta": {"effective_coordination_number": 4.75, "oxygen_bond_angstrom": 1.921, "share_of_its_oxygens_on_Si": 0.1, "share_of_its_oxygens_on_Hf": 0.5}}, "Si_O_Si_bridges": 45, "oxygens_on_one_Si": 6, "O_O_bonds": 0}, "structure_from_the_learned_potentials": {"cell_angstrom": [10.5, 10.5, 30.0], "elements": "O O O O Si O O Si Si Si O O Si O O O O Si Si O O O O O Si Si O Si O O O O O Si Si Si O Si Si Si Si O O O O O O Si O O O O O O O O O O Si Si Si O O Si O O Si O O O Si O O O Hf O O Hf O O O Hf O O Hf O Hf Hf O O O O Hf Hf Hf O O O Hf Hf O O O O O O O Hf Hf Hf Hf O O Hf Hf O O O O Hf O O Hf Hf O Hf O Hf O O O Hf O O O O O O Hf O O O O O O O Po Po O O Po Po O Ta O O O Po O Po O O O O O O O Ta O", "tags": "0100101111100111011011101001101010000000011100100110101000010000011011102121121212222122211211122112222222111111122211111211211212121212222212111111111111111111111111111", "positions_angstrom": [[6.782, 2.084, 7.605], [9.972, 8.461, 10.379], [2.41, 1.189, 8.403], [6.141, 0.869, 5.366], [1.595, 6.729, 11.919], [6.708, 7.78, 6.634], [4.924, 8.707, 10.665], [8.925, 0.787, 11.987], [10.114, 5.262, 9.901], [6.108, 8.093, 11.608], [1.137, 3.676, 12.611], [4.824, 8.987, 5.487], [7.979, 6.825, 7.052], [1.641, 8.306, 15.195], [4.559, 6.45, 9.547], [0.859, 5.916, 10.737], [10.348, 5.186, 8.288], [2.168, 1.059, 10.056], [8.637, 7.649, 9.968], [9.706, 1.882, 8.008], [1.2, 2.264, 10.478], [5.977, 6.504, 11.931], [8.805, 6.1, 10.372], [5.014, 4.557, 7.803], [4.881, 2.215, 10.771], [10.426, 5.354, 6.672], [1.465, 5.712, 6.22], [0.207, 2.947, 11.548], [2.684, 8.793, 9.202], [2.702, 5.34, 8.498], [9.792, 3.847, 10.579], [10.083, 3.88, 6.116], [9.662, 2.132, 12.502], [9.359, 0.531, 8.842], [7.016, 2.098, 5.993], [4.957, 0.007, 6.094], [5.346, 5.989, 5.544], [6.513, 0.741, 8.463], [1.21, 9.049, 8.126], [5.143, 7.518, 6.154], [9.977, 2.309, 6.462], [7.45, 8.364, 10.753], [9.376, 3.58, 17.454], [1.782, 5.985, 13.339], [9.336, 6.486, 6.177], [7.905, 10.429, 8.481], [3.586, 1.208, 10.775], [2.366, 6.455, 7.371], [0.948, 1.643, 6.127], [6.067, 8.877, 13.027], [5.963, 1.384, 9.849], [7.331, 5.355, 7.242], [0.962, 8.141, 12.384], [8.602, 1.874, 5.653], [4.321, 3.671, 10.14], [1.222, 7.476, 7.916], [6.362, 3.542, 5.593], [3.753, 7.246, 7.017], [2.174, 0.802, 6.807], [3.722, 7.804, 10.05], [5.979, 4.816, 6.522], [10.334, 9.829, 8.401], [5.356, 10.391, 7.692], [4.13, 4.898, 9.119], [1.809, 9.721, 6.779], [1.364, 10.284, 10.743], [1.598, 4.468, 13.928], [3.577, 0.885, 5.986], [9.264, 0.843, 10.396], [3.029, 7.157, 11.372], [0.31, 9.289, 11.485], [8.545, 7.534, 8.372], [7.722, 5.453, 22.808], [4.286, 1.67, 18.808], [2.471, 6.572, 23.104], [2.495, 7.285, 21.005], [6.034, 4.006, 20.668], [9.473, 1.32, 23.106], [3.691, 4.533, 19.62], [7.72, 7.979, 22.616], [5.904, 6.716, 20.975], [4.221, 3.988, 24.204], [4.212, 2.731, 22.621], [5.971, 7.944, 24.567], [2.47, 1.323, 23.106], [7.644, 6.408, 19.053], [5.973, 6.57, 23.099], [4.22, 9.237, 24.202], [2.474, 5.138, 24.634], [2.891, 3.884, 17.005], [9.431, 8.41, 15.392], [0.718, 7.978, 22.618], [7.723, 7.824, 20.489], [5.778, 0.259, 19.235], [4.258, 2.841, 20.524], [5.974, 5.136, 24.628], [0.719, 2.729, 22.623], [6.21, 9.187, 20.433], [7.733, 2.779, 20.434], [5.972, 1.321, 23.104], [9.472, 2.693, 24.576], [2.468, 7.945, 24.574], [5.971, 10.385, 24.631], [2.472, 10.387, 24.632], [4.22, 0.206, 22.812], [7.72, 2.728, 22.62], [5.508, 2.962, 15.576], [9.71, 5.49, 18.938], [5.825, 5.392, 19.204], [2.428, 0.62, 19.078], [4.33, 8.068, 20.507], [4.298, 6.918, 18.909], [0.524, 4.445, 15.142], [0.721, 9.234, 24.203], [7.722, 9.233, 24.201], [9.472, 10.383, 24.632], [2.67, 1.585, 20.892], [3.224, 6.376, 16.219], [1.015, 9.905, 19.9], [7.703, 9.462, 16.331], [9.562, 6.747, 20.897], [7.722, 0.204, 22.814], [2.774, 5.663, 18.191], [9.674, 0.454, 19.289], [9.47, 7.942, 24.57], [0.672, 8.023, 20.47], [5.08, 5.082, 17.345], [7.723, 3.987, 24.201], [5.902, 1.484, 20.951], [9.47, 5.136, 24.63], [7.7, 4.691, 15.432], [0.722, 3.985, 24.207], [9.148, 9.049, 19.818], [5.97, 2.696, 24.572], [6.934, 3.712, 18.418], [0.722, 0.202, 22.813], [0.723, 5.451, 22.814], [2.47, 2.695, 24.578], [9.473, 6.57, 23.101], [4.213, 7.981, 22.618], [9.274, 1.392, 20.985], [4.22, 5.455, 22.813], [3.877, 9.727, 19.505], [9.479, 6.152, 17.036], [7.237, 0.324, 14.997], [7.116, 7.523, 16.059], [3.564, 7.785, 14.715], [0.579, 9.933, 15.749], [8.29, 6.302, 13.581], [5.22, 5.661, 14.459], [7.524, 3.002, 16.637], [0.829, 3.113, 16.87], [3.022, 3.899, 14.392], [4.348, 4.394, 15.746], [0.983, 6.793, 18.93], [0.69, 1.693, 18.649], [4.424, 9.536, 15.147], [6.717, 5.06, 13.209], [9.85, 10.062, 12.534], [5.773, 0.377, 13.591], [9.41, 10.293, 17.188], [7.718, 1.238, 18.965], [6.381, 9.771, 17.663], [5.412, 2.45, 12.255], [9.096, 4.118, 20.175], [7.396, 0.635, 12.312], [0.979, 4.501, 18.335], [8.612, 6.629, 15.507], [1.924, 10.308, 17.186]]}, "structure_after_r2SCAN": {"cell_angstrom": [10.5, 10.5, 30.0], "elements": "O O O O Si O O Si Si Si O O Si O O O O Si Si O O O O O Si Si O Si O O O O O Si Si Si O Si Si Si Si O O O O O O Si O O O O O O O O O O Si Si Si O O Si O O Si O O O Si O O O Hf O O Hf O O O Hf O O Hf O Hf Hf O O O O Hf Hf Hf O O O Hf Hf O O O O O O O Hf Hf Hf Hf O O Hf Hf O O O O Hf O O Hf Hf O Hf O Hf O O O Hf O O O O O O Hf O O O O O O O Po Po O O Po Po O Ta O O O Po O Po O O O O O O O Ta O", "tags": "0100101111100111011011101001101010000000011100100110101000010000011011102121121212222122211211122112222222111111122211111211211212121212222212111111111111111111111111111", "positions_angstrom": [[6.782, 2.084, 7.605], [10.056, 8.497, 10.35], [2.41, 1.189, 8.403], [6.141, 0.869, 5.366], [1.692, 6.909, 11.923], [6.708, 7.78, 6.634], [5.032, 8.808, 10.395], [9.1, 0.998, 11.987], [10.239, 5.378, 9.926], [6.18, 8.442, 11.485], [1.619, 3.703, 12.577], [4.824, 8.987, 5.487], [7.979, 6.825, 7.052], [2.062, 8.616, 15.151], [4.509, 6.44, 9.615], [1.003, 6.116, 10.677], [10.348, 5.186, 8.288], [2.195, 1.07, 10.034], [8.699, 7.724, 9.954], [9.706, 1.882, 8.008], [1.357, 2.386, 10.383], [6.112, 6.898, 12.008], [8.892, 6.181, 10.414], [5.014, 4.557, 7.803], [4.867, 2.176, 10.747], [10.426, 5.354, 6.672], [1.465, 5.712, 6.22], [0.543, 3.075, 11.579], [2.659, 8.831, 9.188], [2.702, 5.34, 8.498], [10.029, 4.021, 10.755], [10.083, 3.88, 6.116], [10.09, 2.166, 12.522], [9.359, 0.531, 8.842], [7.016, 2.098, 5.993], [4.957, 0.007, 6.094], [5.346, 5.989, 5.544], [6.513, 0.741, 8.463], [1.21, 9.049, 8.126], [5.143, 7.518, 6.154], [9.977, 2.309, 6.462], [7.575, 8.578, 10.689], [9.876, 3.613, 17.337], [1.893, 6.117, 13.296], [9.336, 6.486, 6.177], [7.905, 10.429, 8.481], [3.622, 1.125, 10.726], [2.366, 6.455, 7.371], [0.948, 1.643, 6.127], [6.042, 9.444, 12.742], [6.0, 1.377, 9.864], [7.331, 5.355, 7.242], [0.953, 8.249, 12.43], [8.602, 1.874, 5.653], [4.342, 3.645, 10.119], [1.222, 7.476, 7.916], [6.362, 3.542, 5.593], [3.753, 7.246, 7.017], [2.174, 0.802, 6.807], [3.758, 7.886, 10.019], [5.979, 4.816, 6.522], [10.334, 9.829, 8.401], [5.356, 10.391, 7.692], [4.13, 4.898, 9.119], [1.809, 9.721, 6.779], [1.334, 10.373, 10.768], [1.984, 4.601, 13.878], [3.577, 0.885, 5.986], [9.303, 0.955, 10.374], [3.121, 7.453, 11.445], [0.29, 9.358, 11.501], [8.545, 7.534, 8.372], [8.283, 5.779, 22.819], [4.832, 1.999, 18.824], [3.031, 6.898, 23.115], [3.044, 7.58, 20.996], [6.584, 4.329, 20.631], [10.033, 1.646, 23.116], [4.223, 4.833, 19.597], [8.28, 8.305, 22.626], [6.455, 7.028, 20.962], [4.781, 4.314, 24.215], [4.773, 3.058, 22.632], [6.531, 8.271, 24.578], [3.03, 1.649, 23.117], [8.197, 6.751, 19.061], [6.533, 6.897, 23.11], [4.78, 9.564, 24.213], [3.034, 5.464, 24.645], [3.41, 4.194, 17.008], [9.928, 8.689, 15.45], [1.278, 8.304, 22.629], [8.264, 8.15, 20.516], [6.316, 0.586, 19.26], [4.815, 3.168, 20.544], [6.534, 5.463, 24.639], [1.279, 3.055, 22.634], [6.761, 9.495, 20.417], [8.293, 3.094, 20.454], [6.532, 1.647, 23.115], [10.032, 3.019, 24.587], [3.029, 8.271, 24.585], [6.531, 10.711, 24.642], [3.032, 10.713, 24.643], [4.781, 0.532, 22.823], [8.281, 3.055, 22.631], [5.945, 3.271, 15.393], [10.224, 5.862, 18.984], [6.369, 5.716, 19.171], [2.985, 0.929, 19.122], [4.878, 8.361, 20.508], [4.826, 7.217, 18.893], [0.927, 4.438, 15.082], [1.281, 9.56, 24.214], [8.282, 9.559, 24.212], [10.032, 10.71, 24.643], [3.227, 1.893, 20.9], [3.667, 6.683, 16.256], [1.564, 10.209, 19.903], [8.203, 9.792, 16.313], [10.115, 7.066, 20.894], [8.282, 0.53, 22.825], [3.256, 5.972, 18.218], [10.207, 0.773, 19.299], [10.03, 8.268, 24.581], [1.227, 8.346, 20.498], [5.658, 5.37, 17.287], [8.283, 4.313, 24.212], [6.458, 1.816, 20.962], [10.03, 5.462, 24.641], [8.193, 5.019, 15.343], [1.282, 4.312, 24.218], [9.693, 9.362, 19.816], [6.53, 3.022, 24.583], [7.526, 4.093, 18.37], [1.282, 0.528, 22.824], [1.283, 5.777, 22.825], [3.03, 3.022, 24.588], [10.033, 6.896, 23.112], [4.773, 8.307, 22.629], [9.833, 1.714, 20.985], [4.78, 5.781, 22.824], [4.428, 10.029, 19.516], [9.938, 6.334, 17.021], [7.696, 0.538, 14.932], [7.603, 7.831, 16.156], [3.98, 8.051, 14.743], [1.079, 10.244, 15.781], [8.586, 6.814, 13.565], [5.677, 6.071, 14.526], [8.001, 3.352, 16.593], [1.36, 3.333, 16.914], [3.488, 4.294, 14.333], [4.816, 4.701, 15.746], [1.51, 7.127, 18.926], [1.252, 2.001, 18.687], [4.877, 9.727, 15.243], [7.09, 5.562, 13.191], [9.767, 10.11, 12.498], [6.051, 0.802, 13.664], [9.921, 10.652, 17.165], [8.254, 1.569, 18.997], [6.906, 10.179, 17.641], [5.292, 2.366, 12.271], [9.662, 4.425, 20.14], [7.595, 1.24, 12.392], [1.433, 4.822, 18.267], [9.067, 6.943, 15.535], [2.438, 10.632, 17.153]]}, "run_times": ["melt and quench of 2 cells with the learned potential PET-MAD, 64 runs (169 atoms): 2,143 to 4,948 s each on 4 vCPUs (AMD EPYC, Intel Xeon).", "r²SCAN relaxation, 128 runs (169 atoms): 543 to 2,041 s each on 16 vCPUs (AMD EPYC, Intel Xeon).", "HSE06 single point, 4 runs (169 atoms): 779 to 1,603 s each on 16 vCPUs (AMD EPYC)."]}